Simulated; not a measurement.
{"title": "In(CH₃)₃(g) → In(CH₃)₂* + CH₃*, at an adatom and the nearest rest atom (bare Ga and bare Ga) on GaN(0001)-2×2 with Ga adatoms", "sort": "dissociative adsorption", "process": "epitaxy on GaN from the vapour, or its doping, pretreatment or contamination", "equation": "In(CH₃)₃(g) → In(CH₃)₂* + CH₃*", "surface": "GaN(0001)-2×2 with Ga adatoms: the face that ends in Ga, with one adatom over a second-layer atom (the T4 site) and one rest atom in each 2×2 unit. It is clean. The site is an adatom and the nearest rest atom (Ga and Ga), which are bare. In the equation, * marks a group on the surface.", "molecules": ["trimethylindium"], "series": [{"series": "dissociative adsorption, as the reaction changes (crystal: GaN; face: (0001)-2×2 with metal adatoms; cover of the other sites: none; at an adatom and the nearest rest atom (bare Ga and bare Ga))", "what_changes": "the reaction", "here": "In(CH₃)₃(g) → In(CH₃)₂* + CH₃*"}, {"series": "dissociative adsorption, as the crystal changes (reaction: In(CH₃)₃(g) → In(CH₃)₂* + CH₃*; face: (0001)-2×2 with metal adatoms; cover of the other sites: none; site: an adatom and the nearest rest atom)", "what_changes": "the crystal", "here": "GaN, at an adatom and the nearest rest atom (bare Ga and bare Ga)"}, {"series": "dissociative adsorption, as the face changes (reaction: In(CH₃)₃(g) → In(CH₃)₂* + CH₃*; crystal: GaN; cover of the other sites: none)", "what_changes": "the face", "here": "(0001)-2×2 with metal adatoms, at an adatom and the nearest rest atom (bare Ga and bare Ga)"}], "method": {"slab": "The slab has 8 atomic layers, and was built at the bulk's r²SCAN+rVV10 lattice constants. Its lowest two layers are held, as is the underside's ending of H on three dangling bonds in four and BF₃ on the fourth. The top's reconstruction and cover were chosen, and weren't tested against others. For this record DFT relaxed all but the 45 held atoms of the slab's 120 (Ga₅₁B₃N₄₈H₉F₉), in a periodic cell of 11.01 by 11.01 Å at 120° (1.05 nm²) that is 30 Å high.", "dft": "Plane-wave PAW DFT in our DFT code, with a cutoff of 570 eV (around which the plane waves fade out), a 2×2 mesh of k-points shifted from Γ by 0.5 and 0.5 of a step, Gaussian smearing of 0.02 eV and a dipole correction. Each gas is one molecule in a box, at the same cutoff. Structures were converged on r²SCAN+rVV10's own forces, to 0.03 eV/Å unless a doubt says otherwise, by our optimiser, in which a learned potential only chooses the next point. Each energy is then a single point with a search for lower electronic states, magnetic ones included. The values in HSE06-D3(BJ), rev-vdW-DF2 and RPBE are such single points on r²SCAN+rVV10's structures, and not those methods' own minima or saddles. RPBE has no dispersion term, so can put a state that dispersion binds, as it does a large adsorbed molecule, far too high.", "search": "Paths were searched with the potential PET-MAD (PET-MAD-S 1.6, learned from r²SCAN without spin), with D3(BJ) added. From 2 choices of reacting atoms it relaxed 240 poses with the bonds half made, tried to climb from 34 of them to saddles, and drove the bonds from 78 other starts, and found 12 paths, repeats included. The choices were of these sorts: In(CH₃)₂ goes to the Ga adatom and CH₃ to the Ga rest atom; In(CH₃)₂ goes to the Ga rest atom and CH₃ to the Ga adatom. One of the lowest paths was then tried in DFT. A path, or another reaction altogether, may exist.", "warnings": "The optimiser's points go through the program's interface for dynamics, which can warn of a trajectory's energy whenever the search jumps to an unrelated structure. A real change of electronic state at a given structure shows against its single point, and is then listed as a doubt."}, "known_errors": ["This sort of step missed our check against measurements. Against 3 measured activation energies of hydrides' and HCl's sticking on Si(001) and Ge(001), with zero-point terms added and the lowest of our mechanisms for each, r²SCAN+rVV10 was off by 0.33 eV on average (98% of their mean size), and too low in each. On the same structures the error was 0.26 eV (77%) in HSE06-D3(BJ), 0.21 eV (62%) in rev-vdW-DF2, 0.19 eV (57%) in RPBE. An apparent activation energy of sticking is only a rough measure of the saddle's energy from the gas.", "In 94 random steps of this kind, a second search with two to four times the tries found a path more than 0.1 eV lower, or one with no barrier, in 6, where barriers averaged 1.0 eV. Six slower ones hadn't ended, and neither search can find a mechanism that wasn't among its routes.", "On our structures, mostly of non-metals, VASP's single points repeated 133 of r²SCAN+rVV10's barriers to 0.008 eV on average (1% of their mean size), and 159 reaction energies to 0.012 eV (1%). A finer k-mesh moved such values by under 0.01 eV on average (under 1%), and by 0.17 eV at most.", "Energies are electronic ones, extrapolated to no smearing, with no zero-point, thermal or entropy terms and no spin–orbit coupling. They hold for this slab and coverage, and the slab's size wasn't varied for this case."], "doubts": ["Some of these results are doubtful; see the notes after them."], "reacting_bonds": {"where_the_product's_search_began": "In(CH₃)₂ goes to the Ga adatom and CH₃ to the Ga rest atom", "bonds_to_form": ["In121–Ga119", "C122–Ga3"], "bonds_to_break": ["In121–C122"]}, "outcome": "No path for this step was found, so the barrier is unknown. One search ended thus: “It reacted in another way first.” The product is the lowest that a separate search with the potential found, relaxed by DFT.", "values": [{"quantity": "barrier", "definition": "No path was found.", "eV": null}, {"quantity": "reaction energy, with further reactions", "definition": "The energy of the surface after the step less that of the reactants apart. It's negative where the step releases energy. It isn't that of the equation as written, since other bonds have changed too (in the surface after the step, Ga1–In121, Ga9–In121, Ga11–In121 and Ga12–C130 formed, and In121–C130 parted).", "eV": null, "withheld_because": ["The surface after the step isn't the equation's product, since In121–Ga119 parted again as it relaxed."]}], "states": {"about": "All of these are r²SCAN+rVV10's, unless a key names another method. An atom's number is its place in the cell, and a bonded neighbour is any atom within about 1.3 times the sum of the covalent radii, which at a saddle can be a mere contact. Stiff vibrations are the harmonic ones above 1300 cm⁻¹, of the atoms around the reacting bonds alone. A slab's gap and edges are those of the whole thin slab at its k-points, surface states and underside included, so they aren't the material's own. Those points omit Γ, so they can overstate even the slab's gap, and serve only to compare states. Where a molecule has no bound empty level, its LUMO is a state of its box. The dipole is the whole cell's, and is positive where its positive end is on top.", "in_order": [{"state": "the surface before the step", "is": "a minimum", "bonded_neighbours_Å": {"Ga3": "N17 1.89, N13 1.89, N15 1.89", "Ga119": "Ga4 2.45, Ga6 2.45, Ga1 2.45"}, "bader_charges_e": {"Ga3": 1.59, "Ga119": 0.02}, "gap_eV": {"r²SCAN+rVV10": 1.21, "HSE06-D3(BJ)": 1.7}, "band_edges_from_the_vacuum_eV": {"r²SCAN+rVV10": {"highest_filled": -4.92, "lowest_empty": -3.71}, "HSE06-D3(BJ)": {"highest_filled": -5.01, "lowest_empty": -3.32}}, "dipole_e_Å": 1.11}, {"state": "the arriving gas", "is": "a molecule of InC₃H₉", "lengths_Å": {"In121–C122": 2.17}, "stiff_vibrations_per_cm": [1450, 1453, 3033, 3107, 3128], "bonded_neighbours_Å": {"In121": "C122 2.17, C126 2.17, C130 2.17", "C122": "H124 1.09, H125 1.09, H123 1.09, In121 2.17"}, "bader_charges_e": {"In121": 1.23, "C122": -0.38}, "homo_lumo_gap_eV": {"r²SCAN+rVV10": 4.76, "HSE06-D3(BJ)": 5.4}}, {"state": "the surface after the step", "is": "a minimum", "lengths_Å": {"In121–Ga119": 3.88, "C122–Ga3": 1.98, "In121–C122": 3.79}, "stiff_vibrations_per_cm": [1428, 1437, 3016, 3087, 3102], "bonded_neighbours_Å": {"Ga3": "C122 1.98, N17 1.98, N15 1.98, N13 1.99", "Ga119": "Ga4 2.47, Ga6 2.47, Ga1 2.65", "In121": "C126 2.17, Ga9 2.84, Ga11 2.84, Ga1 2.89", "C122": "H124 1.09, H125 1.09, H123 1.09, Ga3 1.98"}, "bader_charges_e": {"Ga3": 1.55, "Ga119": 0.09, "In121": 0.58, "C122": -0.41, "sum over the atoms from the gas": -0.72}, "gap_eV": {"r²SCAN+rVV10": 0.94, "HSE06-D3(BJ)": 1.36}, "band_edges_from_the_vacuum_eV": {"r²SCAN+rVV10": {"highest_filled": -4.7, "lowest_empty": -3.76}, "HSE06-D3(BJ)": {"highest_filled": -4.87, "lowest_empty": -3.51}}, "dipole_e_Å": 1.36, "other_bonds_since_the_reactants": "Ga1–In121, Ga9–In121, Ga11–In121 and Ga12–C130 formed, and In121–C130 parted"}]}, "structures": {"about": "Positions in Å of the reacting groups and the atoms that hold them, with the vacuum along +z. The slab is periodic in its plane, so two bonded atoms may be printed a cell apart. The minima and saddles are r²SCAN+rVV10's.", "the surface before the step": "Ga1 3.68 0.02 16.55; Ga3 0.92 1.59 16.11; Ga4 6.39 1.59 16.55; Ga6 3.68 3.15 16.55; Ga9 3.68 -3.20 16.55; Ga11 0.89 -1.59 16.55; Ga12 6.42 -1.59 16.11; N13 1.85 -0.03 15.79; N15 -0.95 1.59 15.79; N17 1.85 3.20 15.80; Ga119 4.59 1.59 18.20", "the surface after the step": "Ga1 3.64 -0.04 16.45; Ga3 0.91 1.60 16.56; Ga4 6.42 1.52 16.48; Ga6 3.61 3.14 16.48; Ga9 3.67 -3.13 16.44; Ga11 0.96 -1.57 16.44; Ga12 6.44 -1.59 16.56; N13 1.82 0.03 15.75; N15 -0.92 1.62 15.80; N17 1.81 3.20 15.80; Ga119 4.64 1.69 18.19; In121 2.72 -1.65 18.66; C122 0.88 1.66 18.54; H123 1.38 0.80 18.99; H124 -0.15 1.66 18.90; H125 1.38 2.56 18.90; C126 2.74 -1.61 20.83; H127 2.22 -0.72 21.18; H128 2.26 -2.50 21.22; H129 3.78 -1.58 21.18; C130 6.51 -1.59 18.54; H131 5.51 -1.58 18.99; H132 7.03 -2.48 18.90; H133 7.03 -0.70 18.90"}, "notes_on_the_results": {"doubts": ["By the surface after the step, Ga1–In121, Ga9–In121, Ga11–In121 and Ga12–C130 formed, and In121–C130 parted too. The equation doesn't show that, and the energies include it.", "One of the potential's lowest adsorbed complexes reacted as DFT relaxed it, by this step or another, so there may be a way with no barrier, or a deeper well before the saddle."]}, "run_times": ["relaxations with the learned potential PET-MAD and D3(BJ) (120 atoms): 30 s on 8 vCPUs (Intel Xeon).", "search for the step's paths with the learned potential PET-MAD and D3(BJ), 2 runs (133 atoms): 5,066 to 10,428 s each on 16 vCPUs (AMD EPYC).", "r²SCAN+rVV10 relaxation in our DFT code, with the learned potential PET-MAD choosing the steps, 5 runs (120 to 133 atoms): 143 to 948 s each on 16 vCPUs (AMD EPYC, Intel Xeon).", "r²SCAN+rVV10 single point in our DFT code, with a search for lower electronic states, 5 runs (120 to 133 atoms): 216 to 393 s each on 16 vCPUs (AMD EPYC).", "r²SCAN+rVV10 relaxation of a molecule in our DFT code, with the learned potential PET-MAD choosing the steps (13 atoms): 29 s on 8 vCPUs (AMD EPYC).", "r²SCAN+rVV10 single point of a molecule in our DFT code, with a search for lower electronic states (13 atoms): 27 s on 8 vCPUs (AMD EPYC).", "r²SCAN+rVV10 search for saddles and their ends in our DFT code, with the learned potential PET-MAD choosing the steps, 2 runs (133 atoms): 1,890 to 2,325 s each on 16 vCPUs (AMD EPYC, Intel Xeon).", "search for the lowest product with the learned potential PET-MAD and D3(BJ) (133 atoms): 701 s on 16 vCPUs (AMD EPYC).", "rev-vdW-DF2 single point of a molecule in our DFT code, with a search for lower electronic states (13 atoms): 19 s on 8 vCPUs (AMD EPYC).", "RPBE single point of a molecule in our DFT code, with a search for lower electronic states (13 atoms): 12 s on 8 vCPUs (AMD EPYC).", "HSE06-D3(BJ) single point of a molecule in our DFT code, with a search for lower electronic states (13 atoms): 27 s on 8 vCPUs (AMD EPYC).", "rev-vdW-DF2 single point in our DFT code, with a search for lower electronic states, 3 runs (120 to 133 atoms): 226 to 406 s each on 16 vCPUs (AMD EPYC).", "RPBE single point in our DFT code, with a search for lower electronic states, 3 runs (120 to 133 atoms): 148 to 245 s each on 16 vCPUs (AMD EPYC, Intel Xeon).", "HSE06-D3(BJ) single point in our DFT code, with a search for lower electronic states, 2 runs (120 to 133 atoms): 26 to 30 s each on one H200.", "HSE06-D3(BJ) single point in our DFT code, with a search for lower electronic states (133 atoms): 28 s on one H100.", "r²SCAN+rVV10 force constants by finite differences in our DFT code, 3 runs (120 to 133 atoms): 1,445 to 2,684 s each on 16 vCPUs (AMD EPYC).", "r²SCAN+rVV10 force constants by finite differences in our DFT code (13 atoms): 262 s on 8 vCPUs (AMD EPYC).", "ωB97M-V single point in our DFT code, with a search for lower electronic states (133 atoms): 74 s on one H200."]}